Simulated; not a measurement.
{"formula": "RbBa4F10", "space_group": "I4/mmm", "property": "electric field gradients and quadrupole couplings", "method": {"name": "r²SCAN", "program": "dft", "known_error": "In our tests on 74 crystals, none a known magnet or with a U, 83 quadrupole couplings lay typically 10% from the measured ones, but small ones can be far off, and in four salts with nearly degenerate d orbitals Fe's Mössbauer splittings were mostly 1.6 to 3 times too large."}, "notes": ["The gradients are for atoms at rest. Vzz is the tensor's principal value of largest size. A coupling is the size of eQVzz/h, for the isotope's tabulated quadrupole moment Q (Stone, IAEA, INDC(NDS)-0833, 2021). A site's number counts its element's sites in the structure's order.", "The gradients are those of the magnetic state, whose order, uneven filling of the orbitals or slight distortion can give a site a gradient or an asymmetry that the structure's symmetry forbids. Where it makes a site's atoms differ, the largest is given. An NQR line leaves out the hyperfine field of that order, which would split it.", "The remaining notes are on the crystal's structure and ground state.", "r²SCAN can give a metal moments that are too large, or that the real one lacks, and can choose the wrong order."], "caution": "Some of these results are doubtful; see the notes after them.", "structure": {"cell": {"a": 4.372, "c": 32.151}, "sites": [["Rb", "2a", 0, 0, 0], ["Ba", "4e", 0, 0, 0.2017], ["Ba", "4e", 0, 0, 0.3949], ["F", "4d", 0, 0.5, 0.25], ["F", "8g", 0, 0.5, 0.0575], ["F", "8g", 0, 0.5, 0.1535]], "relaxed_in": "r²SCAN", "starting_structure": "a calculated one from the Alexandria database"}, "values": {"sites": {"Rb": {"Vzz_1e21_V_per_m2": -3.36, "asymmetry": 0.43, "Vzz_axis": "along c", "isotope": "87Rb", "quadrupole_coupling_size_MHz": 10.8, "highest_NQR_line_MHz": 5.58}, "Ba1": {"Vzz_1e21_V_per_m2": 2.34, "asymmetry": 0.74, "isotope": "137Ba", "quadrupole_coupling_size_MHz": 13.3, "highest_NQR_line_MHz": 7.25}, "Ba2": {"Vzz_1e21_V_per_m2": 2.04, "asymmetry": 0.55, "isotope": "137Ba", "quadrupole_coupling_size_MHz": 11.6, "highest_NQR_line_MHz": 6.11}, "F1": {"Vzz_1e21_V_per_m2": -0.41, "asymmetry": 0.74}, "F2": {"Vzz_1e21_V_per_m2": 12.5, "asymmetry": 0.01}, "F3": {"Vzz_1e21_V_per_m2": -0.48, "asymmetry": 0.9}}}, "ground_state": {"method": "r²SCAN", "program": "dft", "energy_above_hull_meV_per_atom": 56, "magnetic_order": "antiferromagnetic", "kind_of_order_is_decided_in_this_method": false}, "notes_on_the_results": {"notes": ["At Ba1, Ba2, F1, F2 and F3, a coarser mesh of k-points may change the gradient by up to a quarter, or by 0.04 × 10²¹ V/m² where it is small.", "Where the asymmetry is near 1, Vzz's sign and axis say little.", "The remaining notes are on the crystal's structure and ground state.", "The magnetic order is undecided, since the lowest states are too close to rank with confidence.", "A distortion to a lower symmetry strains the crystal by up to 2.2%, which is averaged out in the structure that is given.", "The ground state's Fermi level lies about 0.2 eV below a gap of about 7.1 eV, with 1 hole between them for every 15 atoms. The crystal's carriers and moments are those of holes in its anions' p bands. A functional without exact exchange spreads such holes too far, and so can a hybrid on the same symmetric structure. A real crystal would probably trap them, on single anions or in bonds between two, and not be a magnetic metal."]}, "run_times": {"this_property": ["r²SCAN single point with electric field gradients, 2 runs (30 atoms, spin-polarised): 2.9 min (100 k-points) and 3.4 min (160 k-points) on 16 vCPUs (Intel Xeon)."]}}